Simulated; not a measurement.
{"material": "ZrO2 with Sm on 6.25% of the cation sites and compensating vacancies on 1.56% of the O sites, stress-free", "wanted": "its permittivity, stiffness and piezoelectric constants", "series": ["ZrO2 with 2 X on cation sites and 1 anion vacancy, in a cell of 32 formula units, stress-free: the element X changes", "Fluorite oxides with 2 Sm on cation sites and 1 anion vacancy, in a cell of 32 formula units, stress-free: the host changes", "ZrO2 with 2n Sm on cation sites and n anion vacancies, in a cell of 32 formula units, stress-free: the number n changes"], "method": "Plane-wave PAW DFT in our DFT code, at 0 K, in a neutral periodic cell of 32 formula units, Zr30Sm2O63, with a smooth cutoff centred at 570 eV (510 in HSE06). Structures were searched with the learned potential PET-MAD, and relaxed on the forces of r²SCAN+rVV10. The cations are in one fixed quasi-random arrangement. Vacancies and guest anions are on the lowest sites that a search of each stress-free phase found. The search for the tetragonal phase leans against forms in which Hf and Zr lose their eighth bond, so such a form can lie lower. The cell's edges are relaxed and its angles held, but for the monoclinic one. The 4f shell of Sm is held in the core. Values in r²SCAN, PBEsol, LDA and HSE06 are each relaxed again in that functional, on its own lattice. Gaps are between the last filled and the first empty level on four k-points that include Γ, after a search for lower electronic states. Optical permittivities and Born charges are by perturbation theory, on k-points that our DFT code refines. The ions' harmonic response, the stiffness and the Berry phases are by finite differences on the k-point (¼, ¼, ¼), and in HSE06 on those four points.", "definitions": "Permittivities are relative and at fixed strain, stiffnesses are at fixed field, and piezoelectric constants are the proper ones. All are those of one domain, with no part from moving walls, hopping defects or a change of phase. Axes 1, 2 and 3 are x, y and z, which lie along or near each cell's a, b and c. In the polar phase a is the long axis, and c points along the polarisation as counted from the fluorite structure. The tetragonal phase has a cell like the fluorite's, and its fourfold axis is that of its largest shift, which is usually a. d33f is along c, with the plane across it clamped. A mean is a third of the trace. The effective polar frequency is that at which one vibration with all the Born charges' strength would give the ions' part of the permittivity. The shifts are means along axis 3, for a field or a strain along it, and linearity is tested only there. Coordinations are Hoppe's effective ones.", "known_errors": ["Mean errors of r²SCAN+rVV10 against measurements at room temperature, with marks that were set beforehand: monoclinic and polar fluorites' static permittivity, 17% on 4 values (mark 25%); bulk yttria-stabilised zirconia's static permittivity, 21% on 4 values (mark 20%) and 44% on 1 change with doping, which misses; doped tetragonal and cubic films' static permittivity, 41% on 6 values (mark 25%), which misses; yttria-stabilised zirconia's optical permittivity, 9% on 1 value (mark 10%).", "For HfO2 and its alloys alone, the sizes were off by these amounts: static permittivity −31 to +145% (8 values).", "For ZrO2 and its alloys alone, the sizes were off by these amounts: static permittivity −11 to +27% (6 values); optical permittivity +9% (1 value).", "Laboratories differ by up to about half on these permittivities. Stiffnesses, piezoelectric constants, strained films and uncompensated vacancies weren't checked against measurements.", "Against denser k-meshes, in one or two doped cells, the semilocal permittivities, stiffnesses and e33 moved by 0.2% at most, and the shears' e by under 2%, but the one k-point splits tetragonal HfO2's two equal principal values by up to 6%.", "In 16 polar cells VASP, along our DFT code's patterns of shifts, differed on average by 2.9% in the ions' part of ε33, 3.7% in e33 and 0.6% in C33.", "In 3 doped hafnias, the standard deviation between two or three quasi-random arrangements was 0 to 2% in the monoclinic phase's mean static permittivity, 1 to 5% in the polar one's, 18 to 39% in the tetragonal one's and 7 to 43% in e33.", "In 5 doped zirconias, the standard deviation between two or three quasi-random arrangements was 0 to 1% in the monoclinic phase's mean static permittivity, 1 to 10% in the polar one's, 2 to 7% in the tetragonal one's and 3 to 32% in e33."], "phases": {"polar orthorhombic (Pca2₁)": {"mean_static_permittivity": {"r²SCAN+rVV10": 25.7, "r²SCAN": 26.5, "PBEsol": 26.9, "LDA": 25.3, "HSE06": 25.5}, "static_permittivity_11_22_33": {"r²SCAN+rVV10": [21.5, 26.8, 28.7], "r²SCAN": [22.0, 27.9, 29.5], "PBEsol": [22.7, 28.7, 29.5], "LDA": [21.3, 26.7, 28.0], "HSE06": [21.3, 26.8, 28.4]}, "mean_optical_permittivity": {"r²SCAN+rVV10": 5.0, "r²SCAN": 4.97, "PBEsol": 5.44, "LDA": 5.43, "HSE06": 4.62}, "e33_C_per_m2": {"r²SCAN+rVV10": -1.69, "r²SCAN": -1.47, "PBEsol": -1.55, "LDA": -1.81, "HSE06": -1.36}, "e31_C_per_m2": {"r²SCAN+rVV10": -1.44, "r²SCAN": -1.69, "PBEsol": -1.28, "LDA": -0.88, "HSE06": -1.76}, "e32_C_per_m2": {"r²SCAN+rVV10": -1.9, "r²SCAN": -1.85, "PBEsol": -1.74, "LDA": -1.7, "HSE06": -1.74}, "e15_C_per_m2": {"r²SCAN+rVV10": -0.21, "r²SCAN": -0.27, "PBEsol": -0.21, "LDA": -0.11, "HSE06": -0.3}, "e24_C_per_m2": {"r²SCAN+rVV10": 0.7, "r²SCAN": 0.7, "PBEsol": 0.75, "LDA": 0.77, "HSE06": 0.61}, "d33_pm_per_V": {"r²SCAN+rVV10": -3.1, "r²SCAN": -2.1, "PBEsol": -2.9, "LDA": -4.1, "HSE06": -1.7}, "d31_pm_per_V": {"r²SCAN+rVV10": -1.7, "r²SCAN": -3.2, "PBEsol": -1.4, "LDA": 0.5, "HSE06": -3.8}, "d32_pm_per_V": {"r²SCAN+rVV10": -3.5, "r²SCAN": -3.3, "PBEsol": -3.4, "LDA": -3.4, "HSE06": -2.7}, "d15_pm_per_V": {"r²SCAN+rVV10": -2.8, "r²SCAN": -3.9, "PBEsol": -2.9, "LDA": -1.4, "HSE06": -4.4}, "d24_pm_per_V": {"r²SCAN+rVV10": 8.6, "r²SCAN": 8.8, "PBEsol": 9.9, "LDA": 9.6, "HSE06": 7.4}, "d33f_pm_per_V": {"r²SCAN+rVV10": -4.79, "r²SCAN": -4.09, "PBEsol": -4.49, "LDA": -5.09, "HSE06": -3.62}, "C11_C22_C33_GPa": {"r²SCAN+rVV10": [351, 364, 358], "r²SCAN": [330, 364, 363], "PBEsol": [341, 355, 349], "LDA": [376, 373, 360], "HSE06": [326, 380, 378]}, "C23_C13_C12_GPa": {"r²SCAN+rVV10": [120, 109, 140], "r²SCAN": [121, 102, 130], "PBEsol": [121, 111, 140], "LDA": [128, 128, 159], "HSE06": [125, 99, 128]}, "C44_C55_C66_GPa": {"r²SCAN+rVV10": [82, 76, 109], "r²SCAN": [80, 71, 104], "PBEsol": [76, 72, 104], "LDA": [81, 80, 113], "HSE06": [83, 69, 105]}, "Hill_bulk_and_shear_moduli_GPa": {"r²SCAN+rVV10": [201, 98], "r²SCAN": [195, 96], "PBEsol": [199, 93], "LDA": [215, 99], "HSE06": [198, 97]}, "gap_eV": {"r²SCAN+rVV10": 3.72, "r²SCAN": 3.78, "PBEsol": 3.32, "LDA": 3.29, "HSE06": 4.88}, "lattice_constants_A": {"r²SCAN+rVV10": [5.291, 5.082, 5.118], "r²SCAN": [5.307, 5.094, 5.133], "PBEsol": [5.275, 5.071, 5.106], "LDA": [5.23, 5.037, 5.066], "HSE06": [5.29, 5.079, 5.119]}, "what_explains_them_in_r²SCAN+rVV10": {"volume_per_cation_site_A3": 34.4, "density_g_per_cm3": 6.102, "by_element": {"Sm": {"coordination": 6.5, "bond_A": 2.323, "bader_charge_e": 2.19, "mean_born_charge_e": 4.11, "shift_against_O_pm_per_MV_per_cm": 1.3, "shift_against_O_pm_per_percent_of_strain": -2.27}, "Zr": {"coordination": 6.6, "bond_A": 2.144, "bader_charge_e": 2.69, "mean_born_charge_e": 5.35, "shift_against_O_pm_per_MV_per_cm": 1.0, "shift_against_O_pm_per_percent_of_strain": -1.19}, "O": {"coordination": 3.4, "bond_A": 2.149, "bader_charge_e": -1.35, "mean_born_charge_e": -2.68}}, "largest_shear_stress_that_the_held_shape_leaves_GPa": 0.5, "anions'_mean_polar_shift_A": 0.272, "vacancies'_and_guest_anions'_sites": [{"what": "anion vacancy", "bonded_sites": ["Sm", "Zr", "Zr"], "nearest_dopant_A": 2.0}], "effective_polar_frequency_per_cm": 295, "ions'_part_of_the_permittivity_33": {"linear": 23.7, "between fields of ±1 MV/cm": 23.8}, "with_the_ions_clamped": {"e33_C_per_m2": 0.61, "C33_GPa": 413}, "ions'_part_of_e33_C_per_m2": {"linear": -2.3, "between strains of ±0.5%": -2.3}}}, "tetragonal (P4₂/nmc)": {"mean_static_permittivity": {"r²SCAN+rVV10": 42.1, "r²SCAN": 48.6, "PBEsol": 44.1, "LDA": 36.0, "HSE06": 45.3}, "static_permittivity's_principal_values": {"r²SCAN+rVV10": [21.5, 51.8, 53.0], "r²SCAN": [21.2, 61.1, 63.4], "PBEsol": [23.3, 52.7, 56.3], "LDA": [24.8, 38.4, 44.8], "HSE06": [21.6, 56.6, 57.8]}, "mean_optical_permittivity": {"r²SCAN+rVV10": 5.06, "r²SCAN": 5.03, "PBEsol": 5.53, "LDA": 5.53, "HSE06": 4.69}, "Hill_bulk_and_shear_moduli_GPa": {"r²SCAN+rVV10": [193, 75]}, "gap_eV": {"r²SCAN+rVV10": 4.52, "r²SCAN": 4.52, "PBEsol": 3.96, "LDA": 3.93, "HSE06": 5.68}, "lattice_constants_A": {"r²SCAN+rVV10": [5.191, 5.105, 5.115], "r²SCAN": [5.216, 5.117, 5.126], "PBEsol": [5.167, 5.092, 5.103], "LDA": [5.101, 5.053, 5.067], "HSE06": [5.191, 5.099, 5.109]}, "share_of_Hf_and_Zr_with_eight_bonds_of_those_that_vacancies_allow": {"r²SCAN+rVV10": 0.99, "r²SCAN": 0.99, "PBEsol": 0.99, "LDA": 0.99, "HSE06": 0.99}, "what_explains_them_in_r²SCAN+rVV10": {"volume_per_cation_site_A3": 33.89, "density_g_per_cm3": 6.194, "by_element": {"Sm": {"coordination": 7.8, "bond_A": 2.361, "bader_charge_e": 2.22, "mean_born_charge_e": 4.11, "shift_against_O_pm_per_MV_per_cm": 1.52}, "Zr": {"coordination": 6.7, "bond_A": 2.158, "bader_charge_e": 2.69, "mean_born_charge_e": 5.43, "shift_against_O_pm_per_MV_per_cm": 1.87}, "O": {"coordination": 3.4, "bond_A": 2.168, "bader_charge_e": -1.35, "mean_born_charge_e": -2.72}}, "largest_shear_stress_that_the_held_shape_leaves_GPa": 0.5, "anions'_mean_tetragonal_shift_along_a_b_c_A": [0.22, 0.0, 0.06], "vacancies'_and_guest_anions'_sites": [{"what": "anion vacancy", "bonded_sites": ["Zr", "Zr", "Zr", "Zr"], "nearest_dopant_A": 4.0}], "effective_polar_frequency_per_cm": 223, "ions'_part_of_the_permittivity_33": {"linear": 46.6, "between fields of ±1 MV/cm": 46.9}}}, "monoclinic (P2₁/c)": {"mean_static_permittivity": {"r²SCAN+rVV10": 19.6, "r²SCAN": 20.0, "PBEsol": 20.4, "LDA": 19.2, "HSE06": 19.3}, "static_permittivity's_principal_values": {"r²SCAN+rVV10": [16.5, 20.3, 22.0], "r²SCAN": [17.0, 20.6, 22.5], "PBEsol": [17.3, 21.0, 23.0], "LDA": [16.2, 19.8, 21.7], "HSE06": [16.7, 19.7, 21.4]}, "mean_optical_permittivity": {"r²SCAN+rVV10": 4.8, "r²SCAN": 4.77, "PBEsol": 5.21, "LDA": 5.2, "HSE06": 4.44}, "Hill_bulk_and_shear_moduli_GPa": {"r²SCAN+rVV10": [178, 83]}, "gap_eV": {"r²SCAN+rVV10": 4.13, "r²SCAN": 4.17, "PBEsol": 3.65, "LDA": 3.64, "HSE06": 5.32}, "lattice_constants_A": {"r²SCAN+rVV10": [5.337, 5.178, 5.236], "r²SCAN": [5.368, 5.198, 5.234], "PBEsol": [5.332, 5.173, 5.22], "LDA": [5.279, 5.132, 5.189], "HSE06": [5.355, 5.191, 5.211]}, "what_explains_them_in_r²SCAN+rVV10": {"angles_deg": [90.0, 90.0, 99.1], "volume_per_cation_site_A3": 35.72, "density_g_per_cm3": 5.876, "by_element": {"Sm": {"coordination": 6.8, "bond_A": 2.318, "bader_charge_e": 2.2, "mean_born_charge_e": 4.03, "shift_against_O_pm_per_MV_per_cm": 0.57}, "Zr": {"coordination": 6.6, "bond_A": 2.139, "bader_charge_e": 2.68, "mean_born_charge_e": 5.27, "shift_against_O_pm_per_MV_per_cm": 0.59}, "O": {"coordination": 3.4, "bond_A": 2.147, "bader_charge_e": -1.35, "mean_born_charge_e": -2.64}}, "largest_shear_stress_that_the_held_shape_leaves_GPa": 0.4, "vacancies'_and_guest_anions'_sites": [{"what": "anion vacancy", "bonded_sites": ["Zr", "Zr", "Zr"], "nearest_dopant_A": 3.6}], "effective_polar_frequency_per_cm": 342, "ions'_part_of_the_permittivity_33": {"linear": 15.4, "between fields of ±1 MV/cm": 15.5}}}}, "changes": {"from": "ZrO2, stress-free", "the polar phase's mean static permittivity": {"r²SCAN+rVV10": 0.7, "r²SCAN": 0.7, "PBEsol": 0.5, "LDA": 0.8, "HSE06": 0.7, "methods_agree_on_the_sign": "yes"}, "the polar phase's e33, in C/m²": {"r²SCAN+rVV10": -0.03, "r²SCAN": 0.01, "PBEsol": 0.01, "LDA": -0.03, "HSE06": 0.05, "methods_agree_on_the_sign": "no"}, "the polar phase's d33 with its plane clamped, in pm/V": {"r²SCAN+rVV10": -0.36, "r²SCAN": -0.19, "PBEsol": -0.2, "LDA": -0.33, "HSE06": -0.06, "methods_agree_on_the_sign": "yes"}, "the tetragonal phase's mean static permittivity": {"r²SCAN+rVV10": -6.6, "r²SCAN": -8.2, "PBEsol": -7.4, "LDA": -4.2, "HSE06": -7.0, "methods_agree_on_the_sign": "yes"}, "the monoclinic phase's mean static permittivity": {"r²SCAN+rVV10": -0.2, "r²SCAN": -0.1, "PBEsol": -0.2, "LDA": -0.3, "HSE06": 0.1, "methods_agree_on_the_sign": "too close to tell"}}, "r²SCAN+rVV10_structure_of_the_polar_phase": {"cell_A": [[10.582, 0.0, 0.0], [0.0, 10.163, 0.0], [0.0, 0.0, 10.236]], "fractional_positions": {"Sm": "0.9904 0.9968 0.9958; 0.7601 0.4950 0.7452", "Zr": "0.9852 0.9911 0.5013; 0.0186 0.7542 0.7474; 0.0186 0.7574 0.2490; 0.9861 0.4904 0.0000; 0.9855 0.4906 0.4972; 0.0138 0.2590 0.7499; 0.0166 0.2614 0.2521; 0.7638 0.9863 0.7454; 0.7671 0.9950 0.2546; 0.7400 0.7680 0.0178; 0.7365 0.7603 0.4959; 0.7660 0.4912 0.2497; 0.7341 0.2576 0.0018; 0.7349 0.2549 0.4980; 0.4848 0.9921 0.9976; 0.4836 0.9940 0.4967; 0.4973 0.7625 0.7406; 0.5137 0.7581 0.2481; 0.4864 0.4894 0.0048; 0.4877 0.4876 0.5044; 0.5143 0.2535 0.7515; 0.5154 0.2584 0.2506; 0.2596 0.9924 0.7504; 0.2657 0.9924 0.2484; 0.2369 0.7552 0.9994; 0.2339 0.7578 0.4974; 0.2674 0.4873 0.7506; 0.2680 0.4915 0.2534; 0.2338 0.2620 0.0050; 0.2345 0.2567 0.5003", "O": "0.8548 0.8440 0.8694; 0.8848 0.8516 0.6233; 0.8678 0.8573 0.3763; 0.8782 0.8506 0.1330; 0.9403 0.5919 0.8218; 0.8258 0.5948 0.5519; 0.9367 0.5876 0.3106; 0.8115 0.5873 0.0562; 0.8716 0.3438 0.8786; 0.8851 0.3540 0.6211; 0.8647 0.3570 0.3745; 0.8848 0.3609 0.1275; 0.9275 0.0866 0.7959; 0.8113 0.0826 0.5618; 0.9341 0.0926 0.3219; 0.8096 0.0965 0.0813; 0.6132 0.8594 0.8739; 0.6289 0.8882 0.6236; 0.6137 0.8912 0.3748; 0.6328 0.9005 0.1268; 0.5873 0.6425 0.5987; 0.6847 0.6618 0.3177; 0.5725 0.6572 0.0720; 0.6105 0.3846 0.8788; 0.6280 0.3782 0.6191; 0.6172 0.3955 0.3735; 0.6344 0.3923 0.1265; 0.6766 0.1446 0.8292; 0.5673 0.1512 0.5747; 0.6793 0.1589 0.3233; 0.5613 0.1598 0.0721; 0.3618 0.8574 0.8714; 0.3800 0.8592 0.6188; 0.3640 0.8564 0.3707; 0.3892 0.8570 0.1204; 0.4506 0.5908 0.8274; 0.3296 0.5982 0.5797; 0.4359 0.5938 0.3293; 0.3226 0.5926 0.0767; 0.3652 0.3566 0.8757; 0.3846 0.3551 0.6260; 0.3681 0.3576 0.3778; 0.3834 0.3560 0.1278; 0.4307 0.0860 0.8191; 0.3162 0.0922 0.5728; 0.4326 0.0919 0.3218; 0.3171 0.0890 0.0688; 0.1213 0.8811 0.8656; 0.1344 0.8932 0.6201; 0.1152 0.8933 0.3739; 0.1434 0.8851 0.1281; 0.1914 0.6524 0.8213; 0.0737 0.6551 0.5705; 0.1840 0.6570 0.3233; 0.0664 0.6608 0.0677; 0.1180 0.3920 0.8762; 0.1366 0.3930 0.6265; 0.1183 0.3936 0.3760; 0.1368 0.4039 0.1272; 0.1753 0.1523 0.8305; 0.0671 0.1600 0.5690; 0.1851 0.1591 0.3227; 0.0731 0.1752 0.0811"}}, "run_times": ["one phase's search with PET-MAD, and its r²SCAN+rVV10 relaxations in our DFT code, 6 runs (95 atoms): 721 to 1,465 s each on 8 vCPUs (AMD EPYC, Intel Xeon).", "r²SCAN+rVV10 relaxations and responses to fields and strains, for 3 phases, in our DFT code (95 atoms): 3,195 s on 16 vCPUs (AMD EPYC).", "the phases relaxed again in r²SCAN, in our DFT code, with steps from PET-MAD (95 atoms): 210 s on 8 vCPUs (Intel Xeon).", "r²SCAN relaxations and responses to fields and strains, for 3 phases, in our DFT code (95 atoms): 1,740 s on 16 vCPUs (AMD EPYC).", "the phases relaxed again in PBEsol, in our DFT code, with steps from PET-MAD (95 atoms): 177 s on 8 vCPUs (AMD EPYC).", "PBEsol relaxations and responses to fields and strains, for 3 phases, in our DFT code (95 atoms): 946 s on 16 vCPUs (AMD EPYC).", "the phases relaxed again in LDA, in our DFT code, with steps from PET-MAD (95 atoms): 199 s on 8 vCPUs (AMD EPYC).", "LDA relaxations and responses to fields and strains, for 3 phases, in our DFT code (95 atoms): 1,287 s on 16 vCPUs (AMD EPYC).", "HSE06 relaxations and responses to fields and strains, for 3 phases, in our DFT code (95 atoms): 388 s on one H200."]}